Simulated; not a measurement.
{"formula": "MgPd2Pt5", "space_group": "I4/mmm", "property": "relaxed structure and formation energy", "method": {"name": "r²SCAN", "program": "our DFT code", "known_error": "On alloys and other crystals with few anions or none in our tests, it missed measured formation enthalpies by 0.05 eV per atom and volumes by 1.5% on average. Its competing phases and elements may have used any of our builds. Put on one zero, their energies agreed within 0.13 meV per atom in nine of ten, but about one magnetic run in fifty ended in another state."}, "notes": ["A learned potential took the relaxation's first steps, and DFT finished it. No distortion of lower symmetry was looked for, except any that an order of spins or orbitals brings, so the crystal may be unstable against one.", "The values with spin–orbit coupling rest on a further run, with no atom moved. All the others leave it out. In our tests on six compounds, our DFT code and VASP differed by 0.01 eV per atom on average in the coupling's effect on the formation energy.", "The hull is built from a list of measured and predicted phases of these elements, in the same method. Most of those were relaxed by a learned potential and then loosely by DFT, which in a few left the potential's cell as it was.", "In our tests the cohesive energies of 22 transition metals missed by 0.4 eV per atom on average, and a compound carries its elements' errors in proportion.", "The states at the Fermi level are averaged over about 0.1 eV.", "A label such as Pt1 counts that element's sites, in the structure's order.", "The formation energy is relative to hcp Mg, fcc Pd (ferromagnetic in r²SCAN, unlike the real metal; the moments lower that metal by about 10 meV per Pd atom) and fcc Pt.", "Our list of phases has no other structure of this formula, so none was compared."], "values": {"formation_energy_eV_per_atom": -0.351, "energy_above_hull_meV_per_atom": 0, "cohesive_energy_eV_per_atom": 5.14, "band_gap_eV": 0.0, "states_at_fermi_level_per_eV_per_atom": 0.85, "unenhanced_sommerfeld_coefficient_mJ_per_K2_per_mol_of_atoms": 2.0, "density_g_per_cm3": 16.66, "volume_Å3_per_atom": 15.11, "magnetic_order": "none", "formation_energy_with_spin_orbit_eV_per_atom": -0.333, "band_gap_with_spin_orbit_eV": 0.0, "states_at_fermi_level_with_spin_orbit_per_eV_per_atom": 0.91, "dimensions_of_bonding": 3, "is_polar": false, "nearest_neighbours_Å": {"Mg–Pt": 2.76, "Pd–Pt": 2.76}, "neighbours": {"Mg": "12 Pt at 2.76 Å [cuboctahedron]", "Pd": "8 Pt (4 at 2.76 and 4 at 2.85 Å) and 4 Pd at 2.76 Å [cuboctahedron]", "Pt1": "4 Mg at 2.76 Å and 8 Pt at 2.76 Å [cuboctahedron]", "Pt2": "4 Pd (2 at 2.76 and 2 at 2.85 Å), 6 Pt at 2.76 Å and 2 Mg at 2.76 Å [cuboctahedron]"}, "shortest_distances_of_other_pairs_Å": {"Mg–Mg": 3.9}, "lowest_mixture_of_other_formulas": [{"formula": "Mg2PdPt9", "space_group": "P4/mmm", "share_of_atoms": 0.75, "formation_energy_eV_per_atom": -0.445, "structure_is_from": "Alexandria"}, {"formula": "Pd3Pt", "space_group": "Cmmm", "share_of_atoms": 0.25, "formation_energy_eV_per_atom": -0.026, "structure_is_by_analogy": true}], "energy_above_that_mixture_meV_per_atom": -11}, "structure": {"cell": {"a": 3.904, "c": 15.858}, "sites": [["Mg", "2a", 0, 0, 0], ["Pd", "4e", 0, 0, 0.2538], ["Pt", "2b", 0, 0, 0.5], ["Pt", "8g", 0, 0.5, 0.1231]], "relaxed_in": "r²SCAN", "before_relaxation": {"source": "a calculated one from the Alexandria database", "space_group": "I4/mmm", "cell": {"a": 3.934, "c": 16.019}, "sites": [["Mg", "2a", 0, 0, 0], ["Pd", "4e", 0, 0, 0.2535], ["Pt", "2b", 0, 0, 0.5], ["Pt", "8g", 0, 0.5, 0.123]]}}, "notes_on_the_results": {"notes": ["The relaxed crystal is itself among the listed phases, one from Alexandria.", "No lower state came from starting with parallel or opposed spins."]}, "run_times": {"relaxation_and_ground_state": ["The learned potential PET-MAD, first guess at the structure, which DFT may not use (8 atoms): 21 s on 4 vCPUs (AMD EPYC).", "Our DFT code, r²SCAN single point, 17 runs: from 8 s (8 atoms, 243 k-points, light settings) to 33 s (16 atoms, 196 k-points, spin-polarised, light settings) on 4 vCPUs (AMD EPYC), summing to 4.3 min.", "Our DFT code, r²SCAN single point, 2 runs (16 atoms, spin-polarised, light settings): 14 s (200 k-points) and 41 s (288 k-points) on 16 vCPUs (AMD EPYC).", "Our DFT code, r²SCAN relaxation (8 atoms, 400 k-points, 6 steps): 19 s on 4 vCPUs (AMD EPYC).", "Our DFT code, r²SCAN single point with band energies (8 atoms, 400 k-points, bands at 172 k-points): 27 s on 4 vCPUs (AMD EPYC).", "Our DFT code, r²SCAN single point with density of states (8 atoms, 144 k-points, 1,152-point k-mesh for the density of states): 13 s on 4 vCPUs (AMD EPYC).", "Our DFT code, r²SCAN+SOC single point with density of states (8 atoms, 144 k-points, 1,152-point k-mesh for the density of states): 15 s on 16 vCPUs (AMD EPYC).", "Together these used 41 vCPU-minutes."]}}